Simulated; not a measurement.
{"series": "A molecule breaks one of a surface atom's bonds (the proton's relay: none; the surface: Si(100)-(2×1), with one F on each dimer atom; the site: 1; the bond: to *Ge (a back bond); the atom's end groups: F₃; the atom's bonds to the solid: 1; the earlier steps: 2 × F₂; the atom's replaced neighbours: 3 Ge)", "what_changes": "the etchant", "about": "These values are gathered from the members' own records, and the series may have further members that aren't given here. A pair of members is compared in the methods that have both. The methods disagree on it if two put it in opposite orders, each by more than any stated margin, and it's otherwise too close to tell if one is within that margin. Signs are counted likewise. A percentage is null where the mean size is within the margin. Agreement between methods doesn't show that they're right.", "quantities": [{"quantity": "the adsorption energy, in eV", "methods_and_checks": ["Plane-wave PAW DFT on slabs in the DFT code, with no zero-point terms. A learned potential proposed the structures, r²SCAN+rVV10 converged them, and any other method is a single point on those. Where 17 saddles from the same search were set against experiments, mostly for small molecules on silicon and metals, r²SCAN+rVV10's energy from the gas was off by 0.38 eV on average (70% of their mean size), and too low in 16. Against seven measured activation energies of eliminations from silanes, halodisilanes and germanes in the gas, r²SCAN+rVV10 with zero-point terms was off by 0.18 eV on average (8%), and missed our mark on the changes between like reactions (0.28 eV off, or about 100% of their mean size). On those molecules ωB97M-V (7%) and CCSD(T) (5%) met our marks. The highest step of one atom's removal didn't predict the measured activation energies of eight whole etches of Si and SiO₂, and missed our mark. Three of those, all by halogens or their atoms, had a stage for which no path to a stable product was found, and the other five were off by 0.8 eV on average (about 80%). RPBE has no dispersion term, so can put a state that dispersion binds, as it does a large adsorbed molecule, far too high. The methods' agreement is therefore also counted without it."], "members": [{"member": "F₂", "note": "Its own record lists a doubt. A search for the etchant's first reaction there has a record of its own. Earlier steps left its group in a pit, and the value includes the relief of any strain there.", "r²SCAN+rVV10": -0.19, "HSE06-D3(BJ)": -0.03, "rev-vdW-DF2": -0.1, "RPBE": 0.19, "ωB97M-V": -0.12}, {"member": "HF", "note": "Its own record lists a doubt. Earlier steps left its group in a pit, and the value includes the relief of any strain there.", "r²SCAN+rVV10": -0.48, "HSE06-D3(BJ)": -0.34, "rev-vdW-DF2": -0.37, "RPBE": 0.05, "ωB97M-V": -0.45}], "agreement": {"margin": 0.03, "all methods but RPBE": {"on_each_member's_sign": {"agree": 1, "disagree": 0, "too_close_to_tell": 1}, "on_each_pair's_order": {"agree": 1, "disagree": 0}}, "all methods": {"on_each_member's_sign": {"agree": 0, "disagree": 2}, "on_each_pair's_order": {"agree": 1, "disagree": 0}}, "HSE06-D3(BJ) against r²SCAN+rVV10": {"on_each_member's_sign": {"agree": 1, "disagree": 0, "too_close_to_tell": 1}, "on_each_pair's_order": {"agree": 1, "disagree": 0}, "mean_difference": 0.15, "mean_absolute_difference_as_percent_of_the_mean_size": 44.8, "mean_absolute_difference_in_changes_between_members_as_percent_of_their_mean_size": 6.9}, "rev-vdW-DF2 against r²SCAN+rVV10": {"on_each_member's_sign": {"agree": 2, "disagree": 0}, "on_each_pair's_order": {"agree": 1, "disagree": 0}, "mean_difference": 0.1, "mean_absolute_difference_as_percent_of_the_mean_size": 29.9, "mean_absolute_difference_in_changes_between_members_as_percent_of_their_mean_size": 6.9}, "ωB97M-V against r²SCAN+rVV10": {"on_each_member's_sign": {"agree": 2, "disagree": 0}, "on_each_pair's_order": {"agree": 1, "disagree": 0}, "mean_difference": 0.05, "mean_absolute_difference_as_percent_of_the_mean_size": 14.9, "mean_absolute_difference_in_changes_between_members_as_percent_of_their_mean_size": 13.8}, "RPBE against r²SCAN+rVV10": {"on_each_member's_sign": {"agree": 0, "disagree": 2}, "on_each_pair's_order": {"agree": 1, "disagree": 0}, "mean_difference": 0.455, "mean_absolute_difference_as_percent_of_the_mean_size": 135.8, "mean_absolute_difference_in_changes_between_members_as_percent_of_their_mean_size": 51.7}}}, {"quantity": "the reaction energy, in eV", "methods_and_checks": ["Plane-wave PAW DFT on slabs in the DFT code, with no zero-point terms. A learned potential proposed the structures, r²SCAN+rVV10 converged them, and any other method is a single point on those. Where 17 saddles from the same search were set against experiments, mostly for small molecules on silicon and metals, r²SCAN+rVV10's energy from the gas was off by 0.38 eV on average (70% of their mean size), and too low in 16. Against seven measured activation energies of eliminations from silanes, halodisilanes and germanes in the gas, r²SCAN+rVV10 with zero-point terms was off by 0.18 eV on average (8%), and missed our mark on the changes between like reactions (0.28 eV off, or about 100% of their mean size). On those molecules ωB97M-V (7%) and CCSD(T) (5%) met our marks. The highest step of one atom's removal didn't predict the measured activation energies of eight whole etches of Si and SiO₂, and missed our mark. Three of those, all by halogens or their atoms, had a stage for which no path to a stable product was found, and the other five were off by 0.8 eV on average (about 80%). RPBE has no dispersion term, so can put a state that dispersion binds, as it does a large adsorbed molecule, far too high. The methods' agreement is therefore also counted without it."], "members": [{"member": "F₂", "note": "Its own record lists a doubt. A search for the etchant's first reaction there has a record of its own. Earlier steps left its group in a pit, and the value includes the relief of any strain there.", "r²SCAN+rVV10": -6.82, "HSE06-D3(BJ)": -6.67, "rev-vdW-DF2": -6.6, "RPBE": -7.04, "ωB97M-V": -6.8}, {"member": "HF", "note": "Its own record lists a doubt. Earlier steps left its group in a pit, and the value includes the relief of any strain there.", "r²SCAN+rVV10": -1.19, "HSE06-D3(BJ)": -1.14, "rev-vdW-DF2": -1.16, "RPBE": -1.84, "ωB97M-V": -1.12}], "agreement": {"margin": 0.03, "all methods but RPBE": {"on_each_member's_sign": {"agree": 2, "disagree": 0}, "on_each_pair's_order": {"agree": 1, "disagree": 0}}, "all methods": {"on_each_member's_sign": {"agree": 2, "disagree": 0}, "on_each_pair's_order": {"agree": 1, "disagree": 0}}, "HSE06-D3(BJ) against r²SCAN+rVV10": {"on_each_member's_sign": {"agree": 2, "disagree": 0}, "on_each_pair's_order": {"agree": 1, "disagree": 0}, "mean_difference": 0.1, "mean_absolute_difference_as_percent_of_the_mean_size": 2.5, "mean_absolute_difference_in_changes_between_members_as_percent_of_their_mean_size": 1.8}, "rev-vdW-DF2 against r²SCAN+rVV10": {"on_each_member's_sign": {"agree": 2, "disagree": 0}, "on_each_pair's_order": {"agree": 1, "disagree": 0}, "mean_difference": 0.125, "mean_absolute_difference_as_percent_of_the_mean_size": 3.1, "mean_absolute_difference_in_changes_between_members_as_percent_of_their_mean_size": 3.4}, "ωB97M-V against r²SCAN+rVV10": {"on_each_member's_sign": {"agree": 2, "disagree": 0}, "on_each_pair's_order": {"agree": 1, "disagree": 0}, "mean_difference": 0.045, "mean_absolute_difference_as_percent_of_the_mean_size": 1.1, "mean_absolute_difference_in_changes_between_members_as_percent_of_their_mean_size": 0.9}, "RPBE against r²SCAN+rVV10": {"on_each_member's_sign": {"agree": 2, "disagree": 0}, "on_each_pair's_order": {"agree": 1, "disagree": 0}, "mean_difference": -0.435, "mean_absolute_difference_as_percent_of_the_mean_size": 10.9, "mean_absolute_difference_in_changes_between_members_as_percent_of_their_mean_size": 7.6}}}]}